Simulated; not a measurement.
{"formula": "Sr2ScMoO6", "space_group": "P2_1/c", "property": "dielectric response", "method": {"name": "r²SCAN+U (U = 2.7 eV on Mo) finite displacements for the vibrations and the Born charges, by forces and Berry phases, and HSE06 perturbation theory for the electronic permittivity, at 0 K, in its magnetic order", "program": "dft", "known_error": "In our tests of this method on magnetic insulators in which HSE06 gave a value, most of them with a U, the electronic permittivity was typically 5% from the measured one (12 crystals, whose mean errors reached 10%), and the static one typically 7% (15, many measured at room temperature, whose mean errors reached 21%), but no tested crystal had a moment on a 4d or 5d metal."}, "notes": ["Perturbation theory here doesn't take r²SCAN with spin, so the electronic permittivity is HSE06's, on the same structure.", "The indices and the reflectance, at normal incidence, hold well below the gap and above the vibrations, and the polarisability is by Clausius and Mossotti's relation. A single permittivity is a mean over directions, and the single index and the reflectance follow from the mean electronic permittivity. The principal indices are listed lowest first, and the birefringence is their spread.", "Tensors have x along a and y in the plane of a and b, and a Born tensor is that of the atom at its site's listed position, with a row for each direction of the field. An element's sites are numbered in the structure's order.", "The listed frequencies are harmonic, at Γ and transverse, with each degenerate set given once. Stability away from Γ wasn't calculated.", "The remaining notes are on the crystal's structure and ground state.", "The gap in r²SCAN+U may be too narrow, but a U on Mo or W can also open a gap in a crystal that is really a metal.", "r²SCAN+U can choose the wrong magnetic order, or give one to a crystal that really has none.", "A U can give moments to a compound with one d electron that really has none, as it does the metal SrVO₃, and VO₂, whose ions really pair."], "caution": "Some of these results are doubtful; see the notes after them.", "structure": {"cell": {"a": 5.652, "b": 5.655, "c": 9.889, "beta": 125.17}, "sites": [["Sr", "4e", 0.2508, 0.0213, 0.7517], ["Sc", "2a", 0, 0, 0], ["Mo", "2d", 0.5, 0, 0.5], ["O", "4e", 0.2085, 0.2055, 0.4759], ["O", "4e", 0.2591, 0.7212, 0.4725], ["O", "4e", 0.3063, 0.008, 0.255]], "relaxed_in": "r²SCAN+U (U = 2.7 eV on Mo)", "starting_structure": "a calculated one from the Alexandria database"}, "values": {"static_permittivity": 32.5, "electronic_permittivity": 4.85, "ionic_permittivity": 27.7, "refractive_index": 2.2, "principal_refractive_indices": [2.177, 2.19, 2.242], "birefringence": 0.065, "reflectance_below_the_gap": 0.141, "electronic_polarisability_Å3_per_formula_unit": 17.3, "static_permittivity_tensor": [[33.9, 0, 1.2], [0, 36.2, 0], [1.2, 0, 27.5]], "electronic_permittivity_tensor": [[4.8, 0, 0.02], [0, 4.74, 0], [0.02, 0, 5.02]], "born_charges_e": [{"site": "Sr", "mean": 2.51, "tensor": [[2.58, 0.24, 0.04], [0.02, 2.48, 0.01], [-0.03, 0.04, 2.48]]}, {"site": "Sc", "mean": 5.04, "tensor": [[5.11, 0.15, -0.4], [-0.49, 4.88, 0.09], [0.38, 0.14, 5.12]]}, {"site": "Mo", "mean": 6.63, "tensor": [[7.0, -0.48, 0.31], [-0.76, 6.65, -0.2], [-0.1, 0.04, 6.23]]}, {"site": "O1", "mean": -2.84, "tensor": [[-3.58, 1.46, -0.19], [1.54, -3.1, 0.15], [-0.13, 0.07, -1.85]]}, {"site": "O2", "mean": -2.76, "tensor": [[-3.16, -1.32, -0.02], [-1.46, -3.44, -0.12], [-0.15, -0.15, -1.68]]}, {"site": "O3", "mean": -2.74, "tensor": [[-1.9, 0.06, 0.21], [0.12, -1.7, 0.11], [0.17, -0.02, -4.62]]}], "infrared_active_frequencies_cm-1": [96, 102, 103, 134, 140, 143, 147, 156, 170, 210, 221, 225, 230, 259, 263, 265, 281, 282, 293, 295, 326, 365, 366, 366, 411, 419, 465, 528, 530, 535, 539, 563, 568], "permittivity_that_each_adds": [0.74, 0.35, 2.61, 1.01, 0.16, 1.72, 2.59, 1.9, 0.0, 2.56, 1.77, 0.14, 0.65, 0.07, 1.83, 1.8, 0.13, 2.21, 0.97, 1.68, 0.26, 0.16, 0.19, 0.0, 0.04, 0.0, 0.01, 0.02, 0.49, 0.32, 0.52, 0.18, 0.6], "other_optical_frequencies_cm-1": [89, 90, 99, 112, 118, 137, 142, 154, 168, 210, 255, 286, 287, 325, 379, 398, 402, 425, 542, 554, 579, 700, 780, 810], "highest_polar_longitudinal_frequency_cm-1": 770}, "ground_state": {"method": "r²SCAN+U", "program": "dft", "energy_above_hull_meV_per_atom": 0, "magnetic_order": "ferromagnetic"}, "notes_on_the_results": {"notes": ["Of the 27.7 that the ions add to the mean permittivity, 2.61 comes from the vibration at 103 cm⁻¹ (kinetic energy 77% Sr, 12% Mo and 10% O), 2.59 from that at 147 cm⁻¹ (41% Sr, 25% Mo, 23% O and 11% Sc) and 2.56 from that at 210 cm⁻¹ (59% O, 23% Sc and 12% Mo). The lowest vibration that adds 0.1 or more is at 96 cm⁻¹ (84% Sr), and adds 0.74. The polar vibrations' mean frequency, weighted by what each adds and taken over inverse squares, is 172 cm⁻¹.", "The lowest optical vibration's kinetic energy is 78% O and 22% Sr, and the highest one's 100% O.", "Where the gap without exact exchange is narrow or closed, as it is here, HSE06's electronic permittivity can be far off.", "The structure's symmetry forbids piezoelectricity.", "For comparison, the crystal was relaxed again and calculated wholly in PBEsol, with a U of 4.38 eV on Mo. Its volume there is 1.5% smaller. Its gap on the k-mesh is then 0.73 eV. That gives a mean electronic permittivity of 5.87 and a static one of 33.7, with the lowest vibration at 91 cm⁻¹. That relaxation, and any run in PBEsol with phonons or Berry phases, count in this record's times, but not in its values."]}, "run_times": {"this_property": ["r²SCAN+U finite-difference Γ-point phonons with their ground state (20 atoms, 96 k-points, spin-polarised): 12 min on 16 vCPUs (AMD EPYC).", "r²SCAN+U single point with Berry-phase polarisation, 31 runs (20 atoms, 245 k-points, spin-polarised): 22 s to 1.9 min each on 16 vCPUs (AMD EPYC), summing to 40 min.", "HSE06 single point (20 atoms, 36 k-points, spin-polarised): 5.4 min on 16 vCPUs (AMD EPYC).", "HSE06 DFPT permittivity and Born charges with their ground state (20 atoms, 36 k-points, further k-points of its own for the field's response, spin-polarised): 7.4 min on 32 vCPUs (AMD EPYC).", "PBEsol+U single point, 4 runs (20 atoms, spin-polarised): from 12 s to 15 s (both of those: 36 k-points) on 4 vCPUs (AMD EPYC), summing to 52 s.", "PBEsol+U single point, 2 runs (20 atoms, spin-polarised): 14 s (150 k-points) and 19 s (192 k-points) on 16 vCPUs (AMD EPYC).", "PBEsol+U search for the lowest filling of the orbitals, 2 runs (20 atoms, 12 k-points, spin-polarised, light settings): 14 s to 2.4 min each on 4 vCPUs (AMD EPYC).", "PBEsol+U relaxation (20 atoms, 72 k-points, spin-polarised, 8 steps): 25 s on 16 vCPUs (AMD EPYC).", "PBEsol+U single point with band energies, 3 runs (20 atoms, 150 k-points, spin-polarised): from 15 s (bands at 10 k-points) to 30 s (bands at 166 k-points) on 16 vCPUs (AMD EPYC), summing to 65 s.", "PBEsol+U DFPT Γ-point phonons, permittivity and Born charges with their ground state (20 atoms, 150 k-points, further k-points of its own for the field's response, spin-polarised): 6.0 min on 16 vCPUs (AMD EPYC).", "Together these used 21 vCPU-hours."]}}